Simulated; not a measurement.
{"formula": "PbSn3Te4", "space_group": "Pm-3m", "property": "a calculation that gave no result", "of": {"calculation": "quasi-harmonic phonons", "settings": {"functional": "r2SCAN", "axes": false}}, "method": {"name": "quasi-harmonic phonons, for the crystal as relaxed in r²SCAN+rVV10", "program": "dft"}, "notes": ["The remaining notes are on the crystal's structure and ground state.", "Without spin–orbit coupling, the gap in r²SCAN+rVV10 of a compound of Pb, Bi or Po can be far wider than the real one, as it is in PbTe and Bi₂Te₃."], "structure": {"cell": {"a": 6.375}, "sites": [["Pb", "1a", 0, 0, 0], ["Sn", "3c", 0, 0.5, 0.5], ["Te", "1b", 0.5, 0.5, 0.5], ["Te", "3d", 0.5, 0, 0]], "relaxed_in": "r²SCAN+rVV10", "starting_structure": "an ordered model of a disordered alloy, made by putting other elements into a structure from the Materials Project or the Crystallography Open Database and relaxing it with the learned potential PET-OMat"}, "ground_state": {"method": "r²SCAN+rVV10", "program": "dft", "energy_above_hull_meV_per_atom": 5, "magnetic_order": "none"}, "notes_on_the_results": {"notes": ["The expansion isn't settled, since the electrons can settle in several states, and in these runs they didn't find the one that they had as the crystal relaxed."]}, "run_times": {"this_calculation": ["The learned potential PET-OMAD, relaxation, and quasi-harmonic phonons in supercells (8-atom unit cell): 56 s on 4 vCPUs (AMD EPYC).", "The learned potential PET-MAD, relaxation, and quasi-harmonic phonons in supercells (8-atom unit cell): 80 s on 4 vCPUs (AMD EPYC).", "The learned potential PET-OMat, relaxation, and quasi-harmonic phonons in supercells (8-atom unit cell): 62 s on 4 vCPUs (AMD EPYC).", "The learned potential PET-MAD, search for soft phonons and shears in small supercells, with nothing relaxed (8-atom unit cell, 7 irreducible q-points): 28 s on 4 vCPUs (AMD EPYC).", "The learned potential PET-OMat, search for soft phonons and shears in small supercells, with nothing relaxed (8-atom unit cell, 7 irreducible q-points): 25 s on 4 vCPUs (AMD EPYC).", "r²SCAN+rVV10 single point, 4 runs: from 7 s (8 atoms, 500 k-points) to 29 s (24 atoms, 50 k-points) on 16 vCPUs (AMD EPYC), summing to 57 s.", "r²SCAN+rVV10 single point, 4 runs: from 7 s (8 atoms, 256 k-points) to 27 s (16 atoms, 64 k-points) on 4 vCPUs (AMD EPYC), summing to 74 s.", "Together these used 37 vCPU-minutes."]}}